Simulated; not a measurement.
{"formula": "Tl(HF)2(AsF6)", "space_group": "C2/m", "property": "orbital make-up of the electronic states", "method": {"name": "r²SCAN, with Löwdin's projections of the states", "program": "our DFT code", "known_error": "In our tests on 61 crystals, our DFT code and VASP agreed within 0.05 eV on a centre and 1 point on a share nine times in ten, but another choice of orbitals often changes a share by 10 to 60% of itself, and typically moves a centre by 0.1 eV, or by 0.3 for an early metal's d and 0.7 for a metal's p."}, "notes": ["Our DFT code projects the states on free atoms' orbitals, made orthogonal by Löwdin's method, and our own script averages over energy, so counts and shares are approximate.", "A shell's centre is the mean energy of the middle 80% of its filled states, over all its element's atoms, and its marks are the means around their 10% and 90% points. Its count includes its share of the bonds, so a formally empty shell has one too.", "What a shell has below the lowest energy that is counted, as in the 2s bands of N, O and F, is left out, so its count can be short.", "Energies are from the valence-band top, and states are counted down to −12 eV, or −17 for Tl 6s and As 4s. A shell may have gaps between its marks, so its centre is a mean and needn't be a level. Weight in a distant band can pull a mark far out, and the centre too.", "The shares of the highest filled and the lowest empty state are means over any states that are degenerate with them. Those within 0.3 eV can differ, since a flatter band nearby can outweigh that state.", "The rest of the states lies in shells that aren't named, such as most elements' outer s, or in no orbital, as between the atoms.", "These states are calculated without spin–orbit coupling, which would split Tl 6p.", "The remaining notes are on the crystal's structure and ground state.", "Without spin–orbit coupling, the gap in r²SCAN of a halide of Tl or Pb is typically about 10% too narrow."], "structure": {"cell": {"a": 8.645, "b": 5.345, "c": 7.758, "beta": 102.53}, "sites": [["Tl", "2a", 0, 0, 0], ["As", "2c", 0, 0, 0.5], ["H", "4i", 0.2945, 0, 0.7612], ["F", "4i", 0.2077, 0, 0.5524], ["F", "4i", 0.3205, 0, 0.8867], ["F", "8j", 0.0003, 0.2276, 0.3405]], "relaxed_in": "r²SCAN", "starting_structure": "a calculated one from the Alexandria database"}, "values": {"filled_shells": {"Tl 6s": {"electrons_per_atom": 2.0, "centre_eV": -0.98, "lower_mark_eV": -3.6, "upper_mark_eV": -0.1}, "Tl 6p": {"electrons_per_atom": 0.3, "centre_eV": -2.97, "lower_mark_eV": -5.6, "upper_mark_eV": -1.9}, "As 4s": {"electrons_per_atom": 0.6, "centre_eV": -9.47, "lower_mark_eV": -9.6, "upper_mark_eV": -9.4}, "As 4p": {"electrons_per_atom": 0.9, "centre_eV": -5.61, "lower_mark_eV": -6.3, "upper_mark_eV": -5.0}, "H 1s": {"electrons_per_atom": 0.3, "centre_eV": -6.08, "lower_mark_eV": -6.4, "upper_mark_eV": -5.2}, "F 2p": {"electrons_per_atom": 5.5, "centre_eV": -2.89, "lower_mark_eV": -5.9, "upper_mark_eV": -1.5}}, "shares_within_0.3_eV_of_the_valence_band_top_percent": {"Tl 6s": 68, "F 2p": 30, "the rest": 1}, "shares_within_0.3_eV_of_the_conduction_band_bottom_percent": {"As 4s": 37, "F 2p": 32, "Tl 6p": 19, "H 1s": 3, "the rest": 9}, "shares_of_the_highest_filled_state_percent": {"Tl 6s": 67, "F 2p": 33, "the rest": 1}, "shares_of_the_lowest_empty_state_percent": {"As 4s": 33, "F 2p": 29, "Tl 6p": 26, "H 1s": 3, "the rest": 10}}, "ground_state": {"method": "r²SCAN", "program": "our DFT code", "energy_above_hull_meV_per_atom": 28, "magnetic_order": "none"}, "run_times": {"this_property": ["Our DFT code, r²SCAN single point with density of states (12 atoms, 144 k-points, 1,152-point k-mesh for the density of states): 30 s on 16 vCPUs (Intel Xeon)."]}}